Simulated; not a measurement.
{"title": "the first reaction of Cl₂ near the Ge–Ge back bond of (*Ge)₃GeCl, on Ge(111), with one Cl on each top Ge atom", "sort": "an etchant's first reaction at a bond", "process": "chemical etching, by neutral molecules or atoms in a vacuum, with no ions, light or solvent", "equation": "the surface + Cl₂(g) → Cl (near the surface, with no covalent bond to it) + Cl (on its neighbour Ge39), with the surface's Ge30–Ge39 parted", "notation": "A star marks an atom that is bound to the rest of the solid, a dot a dangling bond, and (g) one molecule or atom in the gas.", "surface": "Ge(111), with one Cl on each top Ge atom.", "molecules": ["Cl₂, chlorine"], "method": {"slab": "The slab was cut from the bulk crystal, with 3 bilayers and an H-capped back. The lowest bilayer and its H are held. For this record DFT relaxed all but the 27 held atoms of the slab's 72 (Ge₅₄H₉Cl₉), in a periodic cell of 12.00 by 12.00 Å at 120° (1.25 nm²) that is 30 Å high.", "dft": "Plane-wave PAW DFT, with a cutoff of 510 eV (around which the plane waves fade out), a 2×2 mesh of k-points shifted from Γ by 0.5 and 0.5 of a step, Gaussian smearing of 0.01 eV and a dipole correction. Each gas is one molecule in a box, at the same cutoff. Structures were converged on r²SCAN+rVV10's own forces, to 0.03 eV/Å unless a doubt says otherwise, by our optimiser, in which a learned potential only chooses the next point. Each energy is then a single point with a search for lower electronic states, magnetic ones included. The values in HSE06-D3(BJ), rev-vdW-DF2 and RPBE are such single points on r²SCAN+rVV10's structures, and not those methods' own minima or saddles. RPBE has no dispersion term, so can put a state that dispersion binds, as it does a large adsorbed molecule, far too high.", "search": "Paths were searched with the potential PET-MAD (PET-MAD-S 1.6, learned from r²SCAN without spin), with D3(BJ) added. From 7 choices of reacting atoms it relaxed 111 poses with the bonds half made, tried to climb from 11 of them to saddles, and drove the bonds from 10 other starts, and found 10 paths, repeats included. The choices were of these sorts: end on; side on. 6 of the lowest paths were then tried in DFT. The record gives one that runs downhill from the gas if there is one, and otherwise the lowest, preferring those without side reactions. Each saddle has a negative curvature in DFT, and was followed down on both sides. A lower path, or another reaction altogether, may exist. Any barrier between the gas and the path's start wasn't searched for in DFT. Beside those counts, a second search from 28 new starts, with another learned potential, offered DFT two further paths. The path that is given came from it. Paths that begin after some other reaction were refused.", "clusters": "A value “on a cluster” is the slab's in HSE06-D3(BJ), plus the named method's less HSE06-D3(BJ)'s on H18Cl2Ge8, which is cut from each structure around the reacting atoms, with H on its 18 cut bonds. A gas is its own cluster. Those runs are the DFT code's, all-electron and scalar-relativistic, with the functionals in x2c-TZVPPall with added diffuse functions, and with no counterpoise correction. Whatever the cluster leaves out, such as most of a molecule's binding by dispersion, stays the hybrid's.", "zero_point_terms": "They are harmonic, from the vibrations of 7 atoms at and around the reacting bonds, with all the others held.", "warnings": "The optimiser's points go through the program's interface for dynamics, which can warn of a trajectory's energy whenever the search jumps to an unrelated structure. A real change of electronic state at a given structure shows against its single point, and is then listed as a doubt."}, "known_errors": ["Where 17 saddles from the same search were set against experiments, mostly for small molecules on silicon and metals, r²SCAN+rVV10's energy from the gas was off by 0.38 eV on average (70% of their mean size), and too low in 16. Against seven measured activation energies of eliminations from silanes, halodisilanes and germanes in the gas, r²SCAN+rVV10 with zero-point terms was off by 0.18 eV on average (8%), and missed our mark on the changes between like reactions (0.28 eV off, or about 100% of their mean size). On those molecules ωB97M-V (7%) and CCSD(T) (5%) met our marks. The highest step of one atom's removal didn't predict the measured activation energies of eight whole etches of Si and SiO₂, and missed our mark. Three of those, all by halogens or their atoms, had a stage for which no path to a stable product was found, and the other five were off by 0.8 eV on average (about 80%).", "In a random 44 steps with a whole barrier, a harder search from another seed moved that by a mean 0.04 eV (3%), and lowered no highest saddle by over 0.05 eV, but in two it found only a barrier 0.3 or 0.5 eV (5 or 48%) higher. Of eight with a partial or stray path, it lowered one by 1.05 eV (75% of those barriers' mean). Of 11 with no barrier, it gave a saddle in one. ", "Energies are electronic ones, extrapolated to no smearing, with no zero-point, thermal or entropy terms and no spin–orbit coupling. They hold for this slab and coverage, and the slab's size wasn't varied for this case.", "Only this bond was searched, so the etchant may react more easily at another. "], "doubts": ["Some of these results are doubtful; see the notes after them."], "reacting_bonds": {"mechanism_searched": "A search for the cleavage of just this bond found no path from the whole etchant and surface. So this one asked only for one Cl–Cl bond's parting beside it, and the equation tells what followed.", "how_the_search_began": "end on", "bonds_to_break": ["Cl73–Cl74"], "pairs_that_the_search_drew_together": ["Ge39–Cl73"]}, "outcome": "One saddle was found on the path.", "values": [{"quantity": "barrier", "definition": "The energy of the saddle less that of the path's start.", "eV": {"r²SCAN+rVV10": 1.54, "HSE06-D3(BJ)": 1.97, "rev-vdW-DF2": 1.28, "RPBE": 1.97, "ωB97M-V on a cluster": null}, "agreement": "The slab's 3 methods with dispersion span 0.69 eV, or 45% of r²SCAN+rVV10's value.", "zero_point_term_to_add_eV": {"r²SCAN+rVV10": -0.02}}, {"quantity": "saddle's energy from the gas", "definition": "The energy of the saddle less that of the reactants apart. It's negative where the saddle lies below the gas's level.", "eV": {"r²SCAN+rVV10": 1.38, "HSE06-D3(BJ)": 1.79, "rev-vdW-DF2": 1.14, "RPBE": 2.06, "ωB97M-V on a cluster": null}, "agreement": "The slab's 3 methods with dispersion agree on the sign, and span 0.65 eV, or 47% of r²SCAN+rVV10's value. RPBE, without dispersion, has the same sign as r²SCAN+rVV10.", "zero_point_term_to_add_eV": {"r²SCAN+rVV10": -0.01}}, {"quantity": "reverse barrier", "definition": "The energy of the saddle less that of the path's end.", "eV": {"r²SCAN+rVV10": 0.16, "HSE06-D3(BJ)": 0.2, "rev-vdW-DF2": 0.16, "RPBE": 0.25, "ωB97M-V on a cluster": null}, "agreement": "The slab's 3 methods with dispersion span 0.04 eV, or 25% of r²SCAN+rVV10's value.", "zero_point_term_to_add_eV": {"r²SCAN+rVV10": -0.01}}, {"quantity": "largest rise", "definition": "Each method's own largest rise from one state to a later one, between the reactants and the products, among the states that it calculated. In r²SCAN+rVV10 it's from the path's start to the saddle.", "eV": {"r²SCAN+rVV10": 1.54, "HSE06-D3(BJ)": 1.97, "rev-vdW-DF2": 1.28, "RPBE": 2.06, "ωB97M-V on a cluster": null}, "agreement": "The slab's 3 methods with dispersion span 0.69 eV, or 45% of r²SCAN+rVV10's value.", "zero_point_term_to_add_eV": {"r²SCAN+rVV10": -0.02}}, {"quantity": "adsorption energy", "definition": "The energy of the path's start less that of the reactants apart. It's negative where the gas binds, before it reacts. Only places near the reacting sites were searched.", "eV": {"r²SCAN+rVV10": -0.17, "HSE06-D3(BJ)": -0.18, "rev-vdW-DF2": -0.14, "RPBE": 0.1, "ωB97M-V on a cluster": -0.17}, "agreement": "The slab's 3 methods with dispersion agree on the sign, and span 0.04 eV, or 24% of r²SCAN+rVV10's value. RPBE, without dispersion, has the opposite sign to r²SCAN+rVV10.", "zero_point_term_to_add_eV": {"r²SCAN+rVV10": 0.01}}, {"quantity": "reaction energy", "definition": "The energy of the path's end less that of the reactants apart. It's negative where the step releases energy. The product is the minimum in which this path ends, and may not be the lowest.", "eV": {"r²SCAN+rVV10": 1.22, "HSE06-D3(BJ)": 1.59, "rev-vdW-DF2": 0.97, "RPBE": 1.81, "ωB97M-V on a cluster": null}, "agreement": "The slab's 3 methods with dispersion agree on the sign, and span 0.62 eV, or 51% of r²SCAN+rVV10's value. RPBE, without dispersion, has the same sign as r²SCAN+rVV10.", "zero_point_term_to_add_eV": {"r²SCAN+rVV10": 0.0}}], "notes": ["HSE06-D3(BJ)'s values, and those on a cluster that build on them, are less sure, since the program warned of the saddle (dispersion reference change, unstable filling).", "ωB97M-V on a cluster gave no energy for the saddle and the path's end. A closed shell or a doublet on the cluster can't stand for the slab's spin."], "states": {"about": "All of these are r²SCAN+rVV10's, unless a key names another method. An atom's number is its place in the cell, and a bonded neighbour is any atom within about 1.3 times the sum of the covalent radii, which at a saddle can be a mere contact. Energies count from the surface before the step, with any arriving gas far away. An imaginary wavenumber is from DFT's curvature along a direction that the optimiser's model gave, so its size is a lower limit. Bader's charges are left out where their basins were doubtful, and on a slab with covalent bonds between like atoms, where their signs can mislead. Löwdin's are on another scale, and are too positive by the electrons that their orbitals miss, as their mean shows. Atoms' moments are Hirshfeld's. A slab's gap and edges are those of the whole thin slab at its k-points, surface states and underside included, so they aren't the material's own. Those points omit Γ, so they can overstate even the slab's gap, and serve only to compare states. Where a molecule has no bound empty level, its LUMO is a state of its box. The dipole is the whole cell's, and is positive where its positive end is on top.", "in_order": [{"state": "the surface before the step", "is": "a minimum", "bonded_neighbours_Å": {"Ge39": "Ge54 2.44, Ge46 2.44, Ge48 2.44, Ge30 2.45"}, "loewdin_charges_e": {"Ge39": -0.02, "mean of all atoms": 0.03}, "gap_eV": {"r²SCAN+rVV10": 1.37, "HSE06-D3(BJ)": 1.73}, "band_edges_from_the_vacuum_eV": {"r²SCAN+rVV10": {"highest_filled": -6.27, "lowest_empty": -4.9}, "HSE06-D3(BJ)": {"highest_filled": -6.52, "lowest_empty": -4.79}}, "dipole_e_Å": -1.16}, {"state": "the arriving gas", "is": "a molecule of Cl₂", "lengths_Å": {"Cl73–Cl74": 1.99}, "bonded_neighbours_Å": {"Cl73": "Cl74 1.99", "Cl74": "Cl73 1.99"}, "loewdin_charges_e": {"Cl73": 0.05, "Cl74": 0.05, "mean of all atoms": 0.05}, "homo_lumo_gap_eV": {"r²SCAN+rVV10": 3.47, "HSE06-D3(BJ)": 4.75}}, {"state": "the path's start", "is": "a minimum", "energy_eV": -0.17, "lengths_Å": {"Cl73–Cl74": 1.99, "Ge39–Cl73": 5.8}, "bonded_neighbours_Å": {"Ge39": "Ge54 2.44, Ge46 2.44, Ge48 2.44, Ge30 2.45", "Cl73": "Cl74 1.99", "Cl74": "Cl73 1.99"}, "loewdin_charges_e": {"Ge39": -0.02, "Cl73": 0.05, "Cl74": 0.05, "mean of all atoms": 0.03}, "gap_eV": {"r²SCAN+rVV10": 1.37, "HSE06-D3(BJ)": 1.73}, "dipole_e_Å": -1.17}, {"state": "the saddle", "is": "a saddle", "energy_eV": 1.38, "lengths_Å": {"Cl73–Cl74": 2.36, "Ge39–Cl73": 2.42}, "imaginary_wavenumber_per_cm": 279, "bonded_neighbours_Å": {"Ge39": "Cl73 2.42, Ge48 2.44, Ge54 2.45, Ge46 2.47, Ge30 2.96", "Cl73": "Cl74 2.36, Ge39 2.42", "Cl74": "Cl73 2.36"}, "loewdin_charges_e": {"Ge39": 0.13, "Cl73": -0.05, "Cl74": -0.17, "mean of all atoms": 0.03}, "moments_muB": {"cell": 0.77, "Cl74": 0.43, "Cl73": 0.18}, "gap_eV": {"r²SCAN+rVV10": 0.0, "HSE06-D3(BJ)": 0.0}, "dipole_e_Å": -1.45}, {"state": "the path's end", "is": "a minimum", "energy_eV": 1.22, "lengths_Å": {"Cl73–Cl74": 2.68, "Ge39–Cl73": 2.22}, "bonded_neighbours_Å": {"Ge39": "Cl73 2.22, Ge48 2.45, Ge54 2.46, Ge46 2.47", "Cl73": "Ge39 2.22", "Cl74": "none"}, "loewdin_charges_e": {"Ge39": 0.24, "Cl73": -0.1, "Cl74": -0.18, "mean of all atoms": 0.03}, "moments_muB": {"cell": 1.0, "Cl74": 0.75, "Cl73": 0.18}, "gap_eV": {"r²SCAN+rVV10": 0.0, "HSE06-D3(BJ)": 0.0}, "dipole_e_Å": -1.49, "other_bonds_since_the_reactants": "Ge30–Ge39 parted"}]}, "structures": {"about": "Positions in Å of the reacting groups and the atoms that hold them, with the vacuum along +z. The minima and saddles are r²SCAN+rVV10's. The slab is periodic in its plane, so two bonded atoms may be printed a cell apart.", "the path's start": "Ge30 4.00 4.62 11.61; Ge39 4.01 4.61 14.06; Ge46 4.01 6.93 14.84; Ge48 6.01 3.46 14.84; Ge54 2.01 3.46 14.84; Cl73 4.01 4.47 19.86; Cl74 3.96 2.49 19.99", "the saddle": "Ge30 4.00 4.62 11.98; Ge39 4.01 4.59 14.93; Ge46 4.00 7.06 14.94; Ge48 6.14 3.38 14.94; Ge54 1.88 3.38 14.94; Cl73 4.03 4.76 17.35; Cl74 4.00 3.27 19.18", "the path's end": "Ge30 4.00 4.62 12.03; Ge39 4.02 4.60 15.37; Ge46 4.01 7.04 14.99; Ge48 6.12 3.39 15.01; Ge54 1.90 3.39 15.01; Cl73 4.02 4.70 17.59; Cl74 4.03 2.74 19.42"}, "notes_on_the_results": {"doubts": ["By the path's end, Ge30–Ge39 parted too. The search didn't ask for that, and the energies include it.", "In the saddle and the path's end the total moment doesn't fit the number of electrons, since levels are partly filled over the k-points. That is no true spin state of one reacting site."]}, "run_times": ["search for the step's paths with the learned potential PET-MAD and D3(BJ), 2 runs (74 atoms): 1,376 to 3,242 s each on 16 vCPUs (AMD EPYC).", "starts for a second search with the learned potential PET-MAD and D3(BJ), 2 runs (74 atoms): 245 to 246 s each on 8 vCPUs (AMD EPYC).", "searches for saddles and their ends with a learned potential, and not DFT, 2 runs (74 atoms): 8 to 112 s each on one shared H100.", "single points on a second search's paths with the learned potential PET-MAD and D3(BJ), 2 runs (74 atoms): 23 to 33 s each on 4 vCPUs (AMD EPYC).", "r²SCAN+rVV10 relaxation, with the learned potential PET-MAD choosing the steps, 11 runs (72 to 74 atoms): 47 to 176 s each on 16 vCPUs (AMD EPYC, Intel Xeon).", "r²SCAN+rVV10 single point, with a search for lower electronic states, 17 runs (72 to 74 atoms): 97 to 1,499 s each on 16 vCPUs (AMD EPYC, Intel Xeon).", "r²SCAN+rVV10 relaxation of a molecule in the DFT code, with the learned potential PET-MAD choosing the steps (2 atoms): 10 s on 8 vCPUs (AMD EPYC).", "r²SCAN+rVV10 single point of a molecule in the DFT code, with a search for lower electronic states (2 atoms): 13 s on 8 vCPUs (AMD EPYC).", "r²SCAN+rVV10 search for saddles and their ends in the DFT code, with the learned potential PET-MAD choosing the steps, 3 runs (74 atoms): 1,107 to 7,464 s each on 16 vCPUs (AMD EPYC).", "search for the lowest product with the learned potential PET-MAD and D3(BJ) (74 atoms): 200 s on 16 vCPUs (AMD EPYC).", "rev-vdW-DF2 single point of a molecule in the DFT code, with a search for lower electronic states (2 atoms): 9 s on 8 vCPUs (AMD EPYC).", "RPBE single point of a molecule in the DFT code, with a search for lower electronic states (2 atoms): 5 s on 8 vCPUs (AMD EPYC).", "HSE06-D3(BJ) single point of a molecule in the DFT code, with a search for lower electronic states (2 atoms): 9 s on 8 vCPUs (AMD EPYC).", "rev-vdW-DF2 single point, with a search for lower electronic states, 5 runs (72 to 74 atoms): 63 to 208 s each on 16 vCPUs (AMD EPYC, Intel Xeon, Intel Xeon 6975P-C).", "RPBE single point, with a search for lower electronic states, 5 runs (72 to 74 atoms): 58 to 371 s each on 16 vCPUs (AMD EPYC, Intel Xeon, Intel Xeon 6975P-C).", "HSE06-D3(BJ) single point, with a search for lower electronic states, 3 runs (72 to 74 atoms): 20 to 22 s each on one H200.", "r²SCAN+rVV10 force constants by finite differences in the DFT code, 7 runs (72 to 74 atoms): 647 to 4,690 s each on 16 vCPUs (AMD EPYC, Intel Xeon, Intel Xeon Platinum 8375C).", "r²SCAN+rVV10 force constants by finite differences in the DFT code (2 atoms): 23 s on 8 vCPUs (AMD EPYC).", "ωB97M-V single point, with a search for lower electronic states (74 atoms): 52 s on one H200.", "HSE06-D3(BJ) single point, with a search for lower electronic states, 2 runs (72 to 74 atoms): 752 to 1,059 s each on 16 vCPUs (AMD EPYC).", "rev-vdW-DF2 single points on 3 structures in the DFT code, with a search for lower electronic states (74 atoms): 3,211 s on 16 vCPUs (Intel Xeon).", "RPBE single points on 3 structures in the DFT code, with a search for lower electronic states (74 atoms): 712 s on 16 vCPUs (AMD EPYC).", "HSE06-D3(BJ) single points on 3 structures in the DFT code, with a search for lower electronic states (74 atoms): 3,291 s on 32 vCPUs (Intel Xeon).", "single points of a molecule or a capped cluster in HSE06-D3(BJ), ωB97M-V, r²SCAN+rVV10, in a triple-zeta basis, in the DFT code, 3 runs (2 to 28 atoms): 3 to 60 s each on 8 vCPUs (AMD EPYC, Intel Xeon).", "search for open lines to the bond with the learned potential PET-MAD and D3(BJ) (74 atoms): 450 s on 16 vCPUs (AMD EPYC).", "search for an intact product with the learned potential PET-MAD and D3(BJ) (74 atoms): 380 s on 16 vCPUs (AMD EPYC).", "ωB97M-V single point, with a search for lower electronic states (74 atoms): 5,138 s on 16 vCPUs (Intel Xeon)."]}